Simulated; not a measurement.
{"formula": "Sc4ZrPd", "space_group": "P4/mmm", "property": "magnetic moments under pressure", "method": {"name": "r²SCAN, from cells of slightly less and more volume with the shape and atoms relaxed, at 0 K", "program": "dft", "known_error": "In our tests of r²SCAN on three strongly magnetic metals, the net moment's fall with pressure was within 12% of the measured one in two of them, but three times too small in YFe₂, and in 29 crystals whose d ln m/d ln V was 1 or more, another meta-GGA found no magnetic order in half, and typically differed by a factor of two in the rest."}, "notes": ["The remaining notes are on the crystal's structure and ground state.", "r²SCAN can give a metal moments that are too large, or that the real one lacks, and can choose the wrong order."], "caution": "Some of these results are doubtful; see the notes after them.", "structure": {"cell": {"a": 3.341, "c": 11.91}, "sites": [["Sc", "2g", 0, 0, 0.3669], ["Sc", "2h", 0.5, 0.5, 0.1793], ["Zr", "1a", 0, 0, 0], ["Pd", "1d", 0.5, 0.5, 0.5]], "relaxed_in": "r²SCAN", "starting_structure": "a calculated one from the Alexandria database"}, "values": {"log_moment_slope_with_log_volume": null, "hydrostatic_bulk_modulus_GPa": 71.8}, "ground_state": {"method": "r²SCAN", "program": "dft", "energy_above_hull_meV_per_atom": 78, "magnetic_order": "antiferromagnetic", "kind_of_order_is_decided_in_this_method": false}, "notes_on_the_results": {"notes": ["With 2% less and more volume (steps of 0.02 in ln V), and the shape and atoms relaxed, in the same magnetic order, the pressure changes by +1.49 and −1.38 GPa, which is a bulk modulus of 71.8 GPa. Each 1% of volume changes a by 0.26% and c by 0.48%.", "The integral of the spin density's size, which is 0.40 μB per atom, changes by +1.37% when squeezed and by −0.44% when stretched. Those make no single slope, as where the spin state changes. The squeezed side alone gives a d ln m/d ln V of −0.69 and the stretched side −0.22, and neither counts as a result.", "The remaining notes are on the crystal's structure and ground state.", "The magnetic order is undecided, since the lowest states are too close to rank with confidence."]}, "run_times": {"this_property": ["r²SCAN relaxation in a fixed cell, 5 runs (6 atoms, 726 k-points, spin-polarised): from 21 s (1 step) to 88 s (3 steps) on 16 vCPUs, summing to 3.9 min."]}}